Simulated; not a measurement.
{"formula": "In2RuI8", "space_group": "C2/m", "property": "refractive index and optical absorption", "method": {"name": "r²SCAN+rVV10 by independent particles, moved to HSE06's gap, without excitons, local fields, phonons or spin–orbit coupling", "program": "dft", "known_error": "In our tests on 54 crystals with direct gaps over 1.2 eV, it missed the refractive index measured below the gap by 3% on average, while Abbe numbers were about a quarter too high, and absorption near the edge was often only half the measured."}, "notes": ["Local fields would lower the index and the absorption most for light polarised perpendicular to its chains. If p, d or f levels of I form a band edge, spin–orbit coupling mixes them, which can brighten a weak or forbidden transition, though not one that parity forbids, and can shrink the spread between polarisations.", "The onsets share the error of HSE06's gap. In our tests on 13 compounds of Ru, Rh or Os without moments, to which it gave under 2.3 eV, HSE06's gap was always wider than the measured one, by 0.35 eV on average.", "Coordinates of k are in the reciprocal axes of the conventional cell.", "The remaining notes are on the crystal's structure and ground state.", "The gap of a halide in r²SCAN+rVV10 is typically 25 to 35% too narrow, by our tests."], "caution": "Some of these results are doubtful; see the notes after them.", "values": {"refractive_index_at_long_wavelengths": 2.32, "electronic_permittivity": 5.39, "refractive_index_at_589_nm": 2.56, "refractive_index_at_589_nm_by_polarisation": {"along b": 2.31, "at 15° from a": 2.52, "at 15° from c": 2.82}, "birefringence_at_long_wavelengths": 0.326, "birefringence_at_589_nm": 0.514, "abbe_number": null, "onset_of_direct_absorption_at_1_per_μm_eV": 2.31, "onset_above_band_gap_eV": 0.32, "onset_of_direct_absorption_at_10_per_μm_eV": 3.05, "direct_absorption_at_589_nm_per_μm": 0.052, "efficiency_of_an_ideal_solar_cell_0.5_μm_thick_by_direct_absorption_percent": 14.5}, "structure": {"cell": {"a": 14.9, "b": 8.087, "c": 7.114, "beta": 90.18}, "sites": [["In", "4i", 0.1561, 0, 0.5561], ["Ru", "2a", 0, 0, 0], ["I", "4i", 0.1631, 0, 0.1681], ["I", "4i", 0.3311, 0, 0.6616], ["I", "8j", 0.0616, 0.2367, 0.7652]], "relaxed_in": "r²SCAN+rVV10", "starting_structure": "a calculated one from the Alexandria database"}, "ground_state": {"method": "r²SCAN+rVV10", "program": "dft", "energy_above_hull_meV_per_atom": 48, "magnetic_order": "none"}, "notes_on_the_results": {"notes": ["Every transition is moved up by 0.82 eV, which makes the least direct gap 2.05 eV, as in HSE06. The band gap in HSE06 is 1.99 eV, and without phonons nothing is absorbed between the two.", "The transition across r²SCAN+rVV10's least direct gap, at a point near k = (0.11, 0, −0.21), is forbidden or nearly so: its Kane energy 2|p|²/m is under 0.01 eV. The first transition at that point whose mean Kane energy is 1 eV or more lies 1.58 eV higher.", "Some polarisation reaches 1 per μm at 2.22 eV, and at 2.56 eV all of them do, a spread of 0.33 eV. The first polarisation lies at 19° from c and the last along b, 90° apart.", "Up to 9 eV, the mean ε₂, smoothed by 0.1 eV, has peaks of 3.9 at 3.3 eV, 5.6 at 4.1 eV, 5.3 at 6.4 eV and 5.2 at 7.3 eV.", "Light of 589 nm lies above the direct gap, so the index there is the real part of a complex one, which we haven't tested and which can change fast with the wavelength. The mean index rises by 0.3072 from 656 to 486 nm, for an Abbe number of 5.1, which doesn't count, since the crystal absorbs at or near those wavelengths.", "Sunlight (AM1.5G) offers 14.9 mA/cm² above the band gap of 1.99 eV, of which a film 500 nm thick on a mirror, with no reflection at its front, absorbs 9.4 by direct transitions. With only the radiative loss of a perfect absorber with that gap, a film's efficiency would be 14.5%.", "The remaining notes are on the crystal's structure and ground state.", "The crystal's relaxation moved far from the starting structure."]}, "run_times": {"this_property": ["HSE06 single point with band energies (11 atoms, 32 k-points, bands at 5 k-points): 39 s on 16 vCPUs (Intel Xeon).", "r²SCAN+rVV10 single point with independent-particle optics (11 atoms, 48 k-points, 166 bands, k·p interpolation between the k-points): 97 s on 4 vCPUs (Intel Xeon).", "r²SCAN+rVV10 single point with independent-particle optics (11 atoms, 48 k-points, 1 k-point for the optics, 25 empty bands): 47 s on 4 vCPUs (Intel Xeon).", "Together these used 20 vCPU-minutes."]}}